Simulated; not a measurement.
{"formula": "CuMg9O10", "space_group": "C2/m", "property": "phonon spectrum", "method": {"name": "harmonic phonons by finite displacements in r²SCAN", "program": "Our DFT code for the forces and phonopy 4.13 for the interpolation, with our own scripts for the force constants and sums", "known_error": "In our tests of r²SCAN, 11 of 136 crystals with a measured structure had an imaginary mode, and in 7 crystals whose lowest mode was at 20i to 73i cm⁻¹, VASP's lay within 9 cm⁻¹ of it."}, "notes": ["The force constants are from frozen waves at 14 distinct wavevectors, on a superlattice that is at least 11 Å across.", "The LO–TO splitting is from Born charges and ε∞ found by perturbation theory in our DFT code with PBEsol+U, on the crystal as relaxed in PBEsol+U, with a U of 7 eV on Cu, so the longitudinal modes and the highest frequency are less sure than the rest.", "The optical frequencies at Γ are without the shift of the longitudinal modes.", "The zone's boundary is listed only where a wave doubles the cell.", "The dispersion's lines are in the reciprocal axes of the conventional cell, and run from Γ up to the wave that doubles the primitive cell. A point with * is interpolated, which is least sure for the lowest branches, and can make a real mode imaginary. At ζ = 0 the longitudinal modes have their shift for that direction.", "A negative frequency is an imaginary one.", "Wavevectors q are in the reciprocal axes of the conventional cell.", "The remaining notes are on the crystal's structure and ground state.", "r²SCAN can choose the wrong magnetic order, or give one to a crystal that really has none."], "caution": "Some of these results are doubtful; see the notes after them.", "structure": {"cell": {"a": 12.827, "b": 2.993, "c": 9.899, "beta": 101.32}, "sites": [["Cu", "2a", 0, 0, 0], ["Mg", "2d", 0, 0.5, 0.5], ["Mg", "4i", 0.1009, 0, 0.3022], ["Mg", "4i", 0.1995, 0, 0.6004], ["Mg", "4i", 0.3023, 0, 0.898], ["Mg", "4i", 0.403, 0, 0.2004], ["O", "4i", 0.0498, 0, 0.6493], ["O", "4i", 0.1468, 0, 0.9523], ["O", "4i", 0.2517, 0, 0.2484], ["O", "4i", 0.3491, 0, 0.5487], ["O", "4i", 0.4468, 0, 0.8408]], "relaxed_in": "r²SCAN", "starting_structure": "a calculated one from the Materials Project"}, "values": {"has_imaginary_modes": true, "most_imaginary_frequency_cm-1": -172, "most_imaginary_at": "q = (0, 0, 1/2)", "highest_frequency_cm-1": 699, "optical_frequencies_at_gamma_cm-1": [-164, 137, 179, 196, 205, 209, 221, 255, 259, 263, 266, 272, 275, 276, 277, 285, 300, 304, 305, 309, 325, 353, 360, 369, 370, 375, 377, 380, 383, 384, 395, 400, 405, 407, 413, 417, 420, 420, 421, 429, 430, 438, 446, 448, 461, 471, 487, 519, 550, 558, 573, 575, 581, 602, 606, 642, 663], "highest_longitudinal_frequency_at_gamma_cm-1": 690, "frequencies_at_zone_boundary_cm-1": {"q = (0, 0, 1/2)": [-172, 81, 99, 102, 145, 156, 160, 168, 226, 234, 246, 250, 255, 256, 261, 269, 270, 272, 275, 285, 314, 317, 322, 354, 356, 361, 368, 375, 376, 380, 382, 396, 396, 397, 404, 405, 410, 419, 419, 421, 423, 435, 437, 440, 447, 451, 458, 463, 468, 492, 554, 563, 577, 588, 590, 603, 604, 612, 670, 699], "q = (1, 0, 1/2)": [-160, 129, 148, 158, 167, 167, 174, 184, 207, 215, 217, 244, 253, 265, 269, 270, 276, 276, 284, 295, 313, 315, 327, 329, 331, 358, 359, 362, 364, 372, 374, 381, 383, 391, 393, 394, 398, 400, 410, 419, 426, 429, 433, 444, 446, 453, 461, 462, 469, 485, 545, 561, 563, 568, 608, 620, 651, 663, 672, 684], "q = (1, 0, 0)": [-157, 126, 136, 157, 162, 170, 174, 212, 214, 215, 218, 239, 244, 251, 257, 260, 269, 275, 281, 294, 315, 317, 340, 350, 351, 353, 353, 360, 378, 380, 383, 388, 390, 392, 392, 393, 394, 395, 397, 406, 412, 420, 429, 434, 436, 438, 447, 484, 484, 514, 535, 543, 567, 577, 611, 629, 640, 654, 681, 684], "q = (1/2, 1/2, 0)": [170, 175, 184, 196, 263, 268, 273, 280, 286, 291, 295, 295, 300, 300, 309, 310, 322, 326, 336, 337, 356, 358, 365, 374, 381, 386, 387, 394, 395, 400, 410, 412, 416, 421, 429, 430, 432, 433, 437, 450, 454, 459, 461, 470, 470, 477, 484, 486, 498, 513, 515, 520, 526, 550, 556, 557, 564, 574, 586, 590], "q = (1/2, 1/2, 1/2)": [170, 172, 184, 196, 263, 268, 276, 278, 280, 286, 291, 292, 303, 305, 311, 314, 322, 331, 337, 338, 350, 352, 360, 370, 375, 391, 397, 398, 405, 406, 410, 415, 415, 420, 429, 430, 432, 437, 438, 444, 445, 451, 466, 466, 467, 474, 479, 482, 494, 518, 523, 533, 536, 536, 549, 560, 563, 578, 583, 588]}, "dispersion_cm-1": {"(ζ, 0, 0)": {"ζ = 0": [-164, 0, 0, 0, 137, 179, 196, 205, 209, 221, 255, 259, 263, 266, 272, 275, 276, 277, 286, 301, 304, 305, 309, 325, 353, 360, 369, 370, 375, 377, 383, 384, 395, 400, 401, 405, 408, 413, 418, 420, 420, 421, 429, 431, 445, 448, 461, 469, 487, 519, 550, 558, 573, 575, 581, 602, 606, 642, 663, 685], "ζ = 1/2": [-161, 75, 81, 121, 145, 171, 195, 197, 223, 223, 230, 234, 249, 254, 263, 273, 274, 285, 288, 306, 311, 320, 327, 344, 350, 351, 358, 371, 371, 381, 382, 383, 386, 393, 394, 396, 397, 402, 404, 409, 416, 424, 431, 433, 440, 445, 458, 484, 498, 512, 526, 557, 569, 574, 595, 612, 634, 648, 665, 699], "ζ = 1": [-157, 126, 136, 157, 162, 170, 174, 212, 214, 215, 218, 239, 244, 251, 257, 260, 269, 275, 281, 294, 315, 317, 340, 350, 351, 353, 353, 360, 378, 380, 383, 388, 390, 392, 392, 393, 394, 395, 397, 406, 412, 420, 429, 434, 436, 438, 447, 484, 484, 514, 535, 543, 567, 577, 611, 629, 640, 654, 681, 684]}, "(0, ζ, 0)": {"ζ = 0": [-164, 0, 0, 0, 139, 179, 196, 205, 210, 221, 255, 259, 263, 267, 272, 275, 277, 277, 285, 300, 304, 305, 309, 325, 353, 361, 369, 370, 375, 377, 380, 383, 395, 400, 405, 407, 413, 417, 420, 420, 421, 429, 430, 438, 446, 448, 461, 471, 487, 519, 550, 558, 573, 575, 581, 602, 606, 642, 663, 664], "ζ = 1/2": [170, 175, 184, 196, 263, 265, 277, 281, 282, 287, 296, 298, 301, 307, 310, 311, 322, 324, 326, 340, 358, 364, 367, 367, 380, 389, 392, 394, 399, 407, 407, 408, 410, 413, 415, 424, 425, 434, 436, 447, 456, 467, 472, 479, 480, 487, 490, 491, 494, 495, 500, 520, 530, 547, 551, 561, 562, 580, 584, 589], "ζ = 1": [-157, 126, 136, 157, 162, 170, 174, 212, 214, 215, 218, 239, 244, 251, 257, 260, 269, 275, 281, 294, 315, 317, 340, 350, 351, 353, 353, 360, 378, 380, 383, 388, 390, 392, 392, 393, 394, 395, 397, 406, 412, 420, 429, 434, 436, 438, 447, 484, 484, 514, 535, 543, 567, 577, 611, 629, 640, 654, 681, 684]}, "(0, 0, ζ)": {"ζ = 0": [-164, 0, 0, 0, 137, 179, 196, 205, 209, 221, 255, 259, 263, 266, 272, 275, 276, 277, 285, 301, 304, 305, 309, 325, 353, 360, 369, 370, 375, 380, 381, 384, 395, 400, 405, 406, 413, 417, 420, 420, 421, 429, 430, 437, 444, 448, 461, 471, 487, 517, 549, 558, 573, 575, 581, 601, 606, 631, 663, 683], "ζ = 1/4*": [-168, 52, 58, 79, 142, 146, 191, 197, 220, 233, 252, 253, 260, 262, 263, 268, 270, 274, 276, 285, 309, 311, 323, 352, 352, 358, 370, 371, 379, 381, 382, 382, 386, 401, 406, 406, 414, 415, 417, 422, 424, 434, 434, 441, 442, 450, 459, 469, 472, 507, 552, 565, 572, 579, 587, 601, 604, 623, 666, 692], "ζ = 1/2": [-172, 81, 99, 102, 145, 156, 160, 168, 226, 234, 246, 250, 255, 256, 261, 269, 270, 272, 275, 285, 314, 317, 322, 354, 356, 361, 368, 375, 376, 380, 382, 396, 396, 397, 404, 405, 410, 419, 419, 421, 423, 435, 437, 440, 447, 451, 458, 463, 468, 492, 554, 563, 577, 588, 590, 603, 604, 612, 670, 699]}}, "density_of_states": {"bin_width_cm-1": 40, "percent_of_modes": [0, 0, 1, 2, 5, 4, 8, 10, 7, 15, 18, 9, 5, 6, 5, 3, 2, 0], "percent_imaginary": 0.4}, "mean_frequency_cm-1": null, "zero_point_energy_meV_per_atom": null, "vibrational_entropy_J_per_K_mol_atoms": null, "isochoric_heat_capacity_J_per_K_mol_atoms": null}, "ground_state": {"method": "r²SCAN", "program": "our DFT code", "energy_above_hull_meV_per_atom": 29, "magnetic_order": "antiferromagnetic"}, "notes_on_the_results": {"notes": ["There are imaginary modes at 6 of the 14 wavevectors that were calculated. The lowest calculated mode is 172i cm⁻¹ at q = (0, 0, 1/2). It has 80% of its kinetic energy on O and 20% on Mg, and moves the atoms mostly along b. O moves furthest. So the crystal would distort at 0 K, unless zero-point motion prevents it. Heat can make such a structure stable, which harmonic phonons can't show.", "The sums over the modes don't count as values, since they need every mode to be real. With every imaginary mode, which is 0.4% of all, taken as a real one of the same size, the sums over the zone give a mean frequency of 386 cm⁻¹, a zero-point energy of 71.8 meV per atom, and at 298 K an entropy of 14.5 and a heat capacity of 18.6 J/(K·mol of atoms).", "The forces are those of its calculated antiferromagnetic order at 0 K.", "The remaining notes are on the crystal's structure and ground state.", "Without a U, the gap in r²SCAN of a compound with moments on an open d shell can be several times too narrow."]}, "run_times": {"this_property": ["Our DFT code, r²SCAN single point, 241 runs (spin-polarised): from 45 s (40 atoms, 192 k-points) to 6.7 min (80 atoms, 96 k-points) on 16 vCPUs, summing to 14 h.", "Our DFT code, r²SCAN single point, 120 runs (160 atoms, 48 k-points, spin-polarised): 5.8 to 8.8 min each on 32 vCPUs (AMD EPYC), summing to 14 h.", "Our DFT code, PBEsol+U single point, 3 runs (40 atoms, spin-polarised): from 10 s (30 k-points) to 30 s (108 k-points) on 16 vCPUs (AMD EPYC), summing to 53 s.", "Our DFT code, PBEsol+U search for the lowest filling of the orbitals (40 atoms, 10 k-points, spin-polarised, light settings): 99 s on 4 vCPUs (AMD EPYC).", "Our DFT code, PBEsol+U relaxation (40 atoms, 30 k-points, spin-polarised, 5 steps): 20 s on 16 vCPUs (AMD EPYC).", "Our DFT code, PBEsol+U single point with band energies, 2 runs (40 atoms, 108 k-points, spin-polarised): 35 s (bands at 65 k-points) and 56 s (bands at 50 k-points) on 16 vCPUs (AMD EPYC).", "Our DFT code, PBEsol+U DFPT permittivity and Born charges with their ground state (40 atoms, 72 k-points, further k-points of its own for the field's response, spin-polarised): 2.9 min on 16 vCPUs (AMD EPYC).", "phonopy, phonon spectrum and thermal properties from given force constants (20 atoms): 13 s on 4 vCPUs (AMD EPYC).", "phonopy, phonon density of states from given force constants (20 atoms): 6 s on 4 vCPUs (AMD EPYC).", "phonopy, phonon dispersion from given force constants (20 atoms): 3 s on 4 vCPUs (AMD EPYC).", "Together these used 662 vCPU-hours."]}}